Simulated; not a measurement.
{"formula": "Cs2ZnGe3Se8", "space_group": "P2_12_12_1", "property": "relaxed structure and ground state", "method": {"name": "B3LYP", "program": "dft", "in_general": "The crystal is relaxed with density functional theory in a plane-wave PAW code, using B3LYP, a hybrid functional that was fitted to molecules, with a fifth of exact exchange, with spin. DFT starts from a learned potential's guess (PET-MAD or PET-OMat) where that lies near the starting structure, and from the starting structure too where the guess goes far. A few collinear magnetic orders are tried wherever a moment survives, and the relaxation keeps the starting symmetry unless such an order lowers it. All this is at 0 K, for perfectly ordered crystals, without zero-point energy, spin–orbit coupling, a Hubbard U or long-range dispersion forces. Here r²SCAN relaxes each crystal first and searches its magnetic orders. B3LYP then relaxes it again on a coarser k-mesh, and its energy is corrected to the usual mesh by the change that r²SCAN shows between the two. In HSE06, where we tested it, that leaves an error of about 2 meV per atom in an insulator, and up to 20 in a metal. Where both functionals give a crystal no moments and a gap of over 0.15 eV, and r²SCAN shows that the coarser mesh displaces its structure, that is corrected in the same way."}, "structure": {"cell": {"a": 7.789, "b": 14.465, "c": 18.246}, "sites": [["Cs", "4a", 0.2272, 0.2147, 0.3442], ["Cs", "4a", 0.2543, 0.1319, 0.9373], ["Zn", "4a", 0.0129, 0.9878, 0.6433], ["Ge", "4a", 0.0161, 0.5303, 0.3514], ["Ge", "4a", 0.2242, 0.5403, 0.6859], ["Ge", "4a", 0.243, 0.5445, 0.0225], ["Se", "4a", -0.0049, 0.9189, 0.0475], ["Se", "4a", -0.0029, 0.9317, 0.2575], ["Se", "4a", 0.012, 0.0968, 0.7507], ["Se", "4a", 0.0186, 0.0872, 0.5289], ["Se", "4a", 0.2122, 0.3826, 0.6402], ["Se", "4a", 0.2339, 0.1221, 0.1457], ["Se", "4a", 0.236, 0.3773, 0.8534], ["Se", "4a", 0.2529, 0.3862, 0.0667]], "relaxed_in": "B3LYP", "starting_structure": "a measured one from the Crystallography Open Database", "before_relaxation": {"space_group": "P2_12_12_1", "cell": {"a": 7.576, "b": 12.619, "c": 17.654}, "sites": [["Cs", "4a", 0.2452, 0.1851, 0.3484], ["Cs", "4a", 0.2486, 0.1255, 0.9464], ["Zn", "4a", 0.0125, 0.9973, 0.6516], ["Ge", "4a", 0.0114, 0.5195, 0.3476], ["Ge", "4a", 0.2362, 0.549, 0.679], ["Ge", "4a", 0.2377, 0.5607, 0.0168], ["Se", "4a", 0.003, 0.8973, 0.0482], ["Se", "4a", 0.0045, 0.9037, 0.2612], ["Se", "4a", 0.0162, 0.1115, 0.7648], ["Se", "4a", 0.0212, 0.1159, 0.5392], ["Se", "4a", 0.2362, 0.367, 0.6411], ["Se", "4a", 0.2372, 0.1281, 0.1502], ["Se", "4a", 0.2383, 0.3751, 0.8447], ["Se", "4a", 0.241, 0.379, 0.0536]]}}, "values": {"volume_Å3_per_atom": 36.71, "density_g_per_cm3": 3.82, "formation_energy_eV_per_atom": -0.763, "band_gap_eV": 2.73, "least_direct_gap_eV": 2.73, "magnetic_order": "none"}, "measured": ["The calculation began from the structure of COD 4001807 (Morris et al., Chemistry of Materials, 2013, doi:10.1021/cm401817r)."], "notes_on_the_results": {"notes": ["Relaxed Cs₂ZnGe₃Se₈: space group P2_12_12_1, 56 atoms in the primitive cell, 36.71 Å³ per atom, 3.82 g/cm³", "Neighbours: Cs1 has 8 Se at 3.86 to 4.33 Å [2 more Se at 4.71 to 4.74 Å]. Cs2 has 9 Se at 3.81 to 4.37 Å. Zn has 4 Se (2 at 2.51, 1 at 2.53 and 1 at 2.54 Å) [ZnSe₄ tetrahedron, angles 102 to 113°]. Ge1, Ge2 and Ge3 have 4 Se at 2.32 to 2.45 Å [GeSe₄ tetrahedron, angles 96 to 118°]. Se1, Se2 and Se5 have 2 Ge at 2.40 to 2.45 Å (84 to 103° apart) and 2 Cs at 3.92 to 4.26 Å. Se3 and Se6 have 1 Ge at 2.32 to 2.36 Å, 1 Zn at 2.51 to 2.53 Å (Ge–Se–Zn 100 to 107°) and 2 Cs at 3.81 to 3.93 Å. Se4 has 1 Ge at 2.33 Å, 1 Zn at 2.54 Å (Ge–Se–Zn 100°) and 3 Cs (1 at 4.00, 1 at 4.17 and 1 at 4.33 Å). Se7 has 1 Ge at 2.35 Å, 1 Zn at 2.51 Å (Ge–Se–Zn 106°) and 1 Cs at 3.87 Å. Se8 has 2 Ge at 2.43 Å (83° apart) and 3 Cs (1 at 3.89, 1 at 3.92 and 1 at 4.37 Å). The shortest Ge–Ge distance is 3.23 Å and Zn–Ge 3.70 Å.", "Formation energy: −0.763 eV per atom, from bcc Cs (space group Im-3m), hcp Zn (space group P6_3/mmc), Ge (space group Fd-3m) and trigonal Se (space group P3_121).", "Magnetism: no moments.", "r²SCAN had relaxed the crystal to 31.84 Å³ per atom.", "Band gap (B3LYP): 2.73 eV, direct, at Γ. On this structure r²SCAN's gap is 1.80 eV, and direct."]}, "run_times": {"this_calculation": ["The learned potential PET-MAD, first guess at the structure, which DFT may not use (56 atoms): 11 s on 4 vCPUs (Intel Xeon).", "r²SCAN single point, 4 runs (56 atoms): from 46 s (6 k-points, spin-polarised) to 79 s (24 k-points) on 16 vCPUs (AMD EPYC), summing to 4.5 min.", "r²SCAN single point, 2 runs (56 atoms, 2 k-points): 25 to 26 s each on 4 vCPUs (AMD EPYC).", "r²SCAN relaxation, 3 runs (56 atoms): from 31 s (2 k-points, 6 steps) to 3.8 min (24 k-points, 10 steps) on 16 vCPUs (AMD EPYC), summing to 6.1 min.", "B3LYP relaxation, 2 runs (56 atoms, 2 k-points): 1.7 min (2 steps) and 2.5 min (9 steps) on 32 vCPUs (AMD EPYC).", "B3LYP single point (56 atoms, 2 k-points): 90 s on 32 vCPUs (AMD EPYC).", "r²SCAN single point with band energies, 2 runs (56 atoms, 6 k-points): 39 s (bands at 5 k-points) and 1.7 min (bands at 30 k-points) on 16 vCPUs (AMD EPYC).", "B3LYP single point with band energies (56 atoms, 4 k-points, bands at 1 k-point): 4.4 min on 32 vCPUs (AMD EPYC).", "Together these used 8.9 vCPU-hours."]}}